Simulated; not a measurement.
{"formula": "CuGaTe2", "space_group": "P3m1", "property": "relaxed structure and formation energy", "method": {"name": "r²SCAN+rVV10", "program": "dft", "known_error": "On compounds with a large volume per atom in our tests, it missed measured formation enthalpies by 0.06 eV per atom and volumes by 1.7% on average. Its competing phases and elements may have used any of our builds. Put on one zero, their energies agreed within 0.13 meV per atom in nine of ten, but about one magnetic run in fifty ended in another state."}, "notes": ["A learned potential took the relaxation's first steps, and DFT finished it. No distortion of lower symmetry was looked for, except any that an order of spins or orbitals brings, so the crystal may be unstable against one.", "The values with spin–orbit coupling rest on a further run, with no atom moved. All the others leave it out.", "The hull is built from a list of measured and predicted phases of these elements, in the same method. Most of those were relaxed by a learned potential and then loosely by DFT, which in a few left the potential's cell as it was.", "In our tests the cohesive energies of 22 transition metals missed by 0.4 eV per atom on average, and a compound carries its elements' errors in proportion.", "The states at the Fermi level are averaged over about 0.1 eV.", "A label such as Te1 counts that element's sites, in the structure's order.", "The formation energy is relative to fcc Cu, α-Ga and trigonal Te.", "r²SCAN+rVV10 puts Cu's and Ag's filled d levels too high, so such a compound's gap is typically 0.6 to 1.1 eV too narrow, and can close."], "values": {"formation_energy_eV_per_atom": -0.244, "energy_above_hull_meV_per_atom": 76, "cohesive_energy_eV_per_atom": 3.29, "band_gap_eV": 0.0, "states_at_fermi_level_per_eV_per_atom": 0.18, "unenhanced_sommerfeld_coefficient_mJ_per_K2_per_mol_of_atoms": 0.42, "density_g_per_cm3": 5.95, "volume_Å3_per_atom": 27.11, "magnetic_order": "none", "formation_energy_with_spin_orbit_eV_per_atom": -0.237, "band_gap_with_spin_orbit_eV": 0.0, "states_at_fermi_level_with_spin_orbit_per_eV_per_atom": 0.18, "dimensions_of_bonding": 3, "is_polar": true, "nearest_neighbours_Å": {"Cu–Te": 2.53, "Ga–Te": 2.55}, "neighbours": {"Cu": "4 Te (3 at 2.53 and 1 at 2.60 Å) [CuTe₄ tetrahedron, angles 104 to 114°]", "Ga": "4 Te (1 at 2.55 and 3 at 2.72 Å) [GaTe₄ tetrahedron, angles 102 to 116°]", "Te1": "1 Cu at 2.60 Å and 3 Ga at 2.72 Å", "Te2": "3 Cu at 2.53 Å and 1 Ga at 2.55 Å"}, "lowest_mixture_of_other_formulas": [{"formula": "CuGa5Te8", "space_group": "C2", "share_of_atoms": 0.5, "formation_energy_eV_per_atom": -0.369, "structure_is_by_analogy": true}, {"formula": "Cu2GaTe3", "space_group": "Cc", "share_of_atoms": 0.429, "formation_energy_eV_per_atom": -0.239, "structure_is_from": "Alexandria"}, {"formula": "Cu", "share_of_atoms": 0.071}], "energy_above_that_mixture_meV_per_atom": 44}, "measured": ["Measured on CuGaTe2 (chalcopyrite, I-42d): band gap 1.2 eV (300 K).", "Measured on CuGaTe2 (I-42d): band gap 1.24 eV (at about 300 K).", "Measured on CuGaTe2 (I-42d): band gap 1.24 eV (300 K, p-type).", "Measured on CuGaTe2 (I-42d): cohesive energy 3.239 eV per atom (heat of atomization).", "Measured on CuGaTe2 (chalcopyrite, I-42d): density 5.99 g/cm³.", "Measured on CuGaTe2 (I-42d): formation enthalpy -168.2 kJ/mol.", "Measured on CuGaTe2 (I-42d): formation enthalpy -168.2 kJ/mol, or -0.4358 eV/atom."], "structure": {"cell": {"a": 4.24, "c": 6.964}, "sites": [["Cu", "1a", 0, 0, 0], ["Ga", "1b", "1/3", "2/3", 0.4562], ["Te", "1a", 0, 0, 0.626], ["Te", "1b", "1/3", "2/3", 0.0898]], "relaxed_in": "r²SCAN+rVV10", "before_relaxation": {"source": "a calculated one from the Alexandria database", "space_group": "P3m1", "cell": {"a": 4.317, "c": 7.065}, "sites": [["Cu", "1a", 0, 0, 0], ["Ga", "1b", "1/3", "2/3", 0.4544], ["Te", "1a", 0, 0, 0.6233], ["Te", "1b", "1/3", "2/3", 0.0851]]}}, "notes_on_the_results": {"notes": ["Through its 4 Te, Cu shares corners with 6 Cu (Cu–Te–Cu 114°) and 6 Ga. Through its 4 Te, Ga shares corners with 6 Cu and 6 Ga (Ga–Te–Ga 102°).", "The crystal lies 76 meV per atom above another structure of this formula, a measured one (COD 1542204) in space group I-42d. That structure has a formation energy of −0.320 eV per atom and 26.9 Å³ per atom, and is listed with 8 atoms in its primitive cell. On its own mesh of k-points, that structure's gap is 0.8 eV in r²SCAN+rVV10 (a full calculation, which looks between those k-points, may find it up to 1 eV narrower, or closed).", "No lower state came from starting with parallel spins.", "It has no gap, as the valence and conduction bands overlap, by at least 0.22 eV.", "With spin–orbit coupling it has no gap, as the valence and conduction bands overlap by at least 0.18 eV. Without it there is none, as they overlap by at least 0.22 eV. The two overlaps come from different k-points, so a change in them needn't all be the coupling's."]}, "run_times": {"relaxation_and_ground_state": ["The learned potential PET-MAD, first guess at the structure, which DFT may not use (4 atoms): 15 s on 4 vCPUs (AMD EPYC).", "r²SCAN+rVV10 single point, 4 runs (4 atoms): from 9 s (375 k-points, light settings) to 14 s (108 k-points, spin-polarised) on 4 vCPUs (AMD EPYC), summing to 49 s.", "r²SCAN+rVV10 relaxation (4 atoms, 450 k-points, 6 steps): 27 s on 4 vCPUs (AMD EPYC).", "r²SCAN+rVV10 relaxation (4 atoms, 2,304 k-points, 6 steps): 24 s on 16 vCPUs (AMD EPYC).", "r²SCAN+rVV10 single point with band energies, 3 runs (4 atoms, 450 k-points): from 14 s (bands at 27 k-points) to 26 s (bands at 231 k-points) on 4 vCPUs (AMD EPYC), summing to 55 s.", "r²SCAN+rVV10 single point with band energies (4 atoms, 450 k-points, bands at 824 k-points): 19 s on 16 vCPUs (AMD EPYC).", "r²SCAN+rVV10 single point with density of states (4 atoms, 1,728 k-points): 10 s on 16 vCPUs (AMD EPYC).", "r²SCAN+rVV10+SOC single point with density of states (4 atoms, 1,728 k-points): 29 s on 16 vCPUs (AMD EPYC).", "r²SCAN+rVV10+SOC single point with band energies (4 atoms, 1,728 k-points, bands at 10 k-points): 26 s on 16 vCPUs (AMD EPYC).", "Together these used 39 vCPU-minutes."]}}